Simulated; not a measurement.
{"material": "amorphous Dy₀.₇Ga₀.₃O₁.₅ on 4H-SiC", "family": "amorphous insulators on GaN and silicon carbide", "design": {"channel": "4H-SiC", "host": "Dy", "guest": "Ga", "share": 0.3, "nitrogen": 0}, "what": "one periodic stack of amorphous Dy₀.₇Ga₀.₃O₁.₅ and 4H-SiC(0001), with two interfaces", "formula": "Dy28Ga12C120H24O72Si120", "method": "Quenched from the melt with the learned potential PET-MAD, and partly relaxed in r²SCAN (our DFT code) with the channel's inner planes held. The barriers use this stack's line-up, HSE06 edges for the channel, and dielectric-dependent PBE0 edges for the vibrating glass. The channel is two mirrored halves, whose backs are capped with hydrogen and face each other across a gap.", "check_against_measurements": {"summary": "Barriers for holes were compared with 18 photoemission values from three groups, mostly of simple oxides on GaN. A change of insulator within one group's values was 0.63 eV off, against 1.03 eV for predicting no change, but among the metal oxides alone it was hardly better than predicting no change. Barriers for electrons failed the same check (1.6 eV off, no better than no change), and oxynitrides, the interface's own dipole and the other properties are unchecked.", "properties": {"barrier for holes": {"bar": "missed, with an error in a change of 0.63 eV, where 0.5 was allowed and predicting no change gives 1.03", "least_change_taken_as_resolved": "0.65 eV"}}, "failed": {"barrier for electrons": "an error in a change of 1.63 eV, against a bar of 0.50 and 1.60 for predicting no change"}}, "known_limit": "Against 12 measured cases on GaN and SiC, ten of this method's conduction edges were within about 0.8 eV, as often high as low. MgO's was about 3 eV too low, and that of an oxide of Al and Ti 1.5 eV too high. So a change in the barrier for electrons between insulators was no better than predicting none. Where our DFT code holds a lanthanide's 4f shell in the core, it uses pslibrary's PAW files with an added f projector. That projector was set by agreement with VASP, so a repeat in VASP isn't wholly independent.", "caveats": ["The learned potential treated Dy as Y. DFT has Dy with its 4f shell in the core, so the edges leave out any 4f levels.", "By our own rule, a cell is partly crystallised if its cations' strongest Bragg peak is over half a perfect crystal's. Glassy ones have 0.15 to 0.4 of it, and some lie between.", "The hybrid's gaps of these glasses can miss those of real films by about 2 eV either way. Silica's is 9.9 eV against a measured 8.9 (Afanas'ev and Stesmans, 2000), and MgO's barriers on GaN are 2.3 eV for holes and 0.1 for electrons, against a measured 1.2 and 2.8 (Supardan and colleagues, 2019)."], "quench_ps": 13.8, "partly_crystallised": false, "strongest_bragg_peak_of_the_cations": 0.306, "barriers_ev": {"electrons": -0.406, "holes": 2.741}, "r2scan_gap_at_one_k_point_ev": 2.097, "largest_force_left_ev_angstrom": 0.156, "structure_from_learned_potential": {"lattice_angstrom": [[9.228, 5.328, 0.0], [-9.228, 5.328, 0.0], [0.0, 0.0, 46.177]], "sites_fractional": [["Si", 0.9977, 0.5033, 0.5937], ["Si", 0.167, 0.8381, 0.5952], ["Si", 0.0006, 0.0029, 0.5957], ["Si", 0.1624, 0.3397, 0.5931], ["Si", 0.3271, 0.6673, 0.5937], ["Si", 0.3359, 0.1707, 0.5949], ["Si", 0.4965, 0.5022, 0.5927], ["Si", 0.664, 0.8322, 0.5938], ["Si", 0.5038, 0.0031, 0.5946], ["Si", 0.67, 0.3335, 0.5909], ["Si", 0.828, 0.665, 0.5941], ["Si", 0.8327, 0.1614, 0.5937], ["C", 0.1639, 0.6701, 0.5802], ["C", 0.3348, 0.0033, 0.5812], ["C", 0.1672, 0.1706, 0.5815], ["C", 0.3306, 0.5025, 0.5795], ["C", 0.4975, 0.8333, 0.5807], ["C", 0.5002, 0.3355, 0.5802], ["C", 0.6638, 0.6668, 0.5798], ["C", 0.8332, 0.997, 0.5802], ["C", 0.6682, 0.1651, 0.5793], ["C", 0.8339, 0.5031, 0.5791], ["C", 0.9985, 0.835, 0.5816], ["C", 0.9951, 0.3342, 0.58], ["Si", 0.1661, 0.6676, 0.5392], ["Si", 0.3335, 0.0005, 0.5397], ["Si", 0.1666, 0.167, 0.5397], ["Si", 0.3328, 0.5005, 0.5388], ["Si", 0.4994, 0.8334, 0.5394], ["Si", 0.4995, 0.3334, 0.539], ["Si", 0.6663, 0.6669, 0.539], ["Si", 0.8335, 0.9992, 0.5392], ["Si", 0.667, 0.1658, 0.5388], ["Si", 0.834, 0.501, 0.5387], ["Si", 0.9997, 0.8338, 0.5398], ["Si", 0.9988, 0.3334, 0.5391], ["C", 0.1667, 0.5, 0.5254], ["C", 0.3333, 0.8333, 0.5254], ["C", 0.1667, 1.0, 0.5254], ["C", 0.3333, 0.3333, 0.5254], ["C", 0.5, 0.6667, 0.5254], ["C", 0.5, 0.1667, 0.5254], ["C", 0.6667, 0.5, 0.5254], ["C", 0.8333, 0.8333, 0.5254], ["C", 0.6667, 1.0, 0.5254], ["C", 0.8333, 0.3333, 0.5254], ["C", 0.0, 0.6667, 0.5254], ["C", 0.0, 0.1667, 0.5254], ["Si", 0.1667, 0.5, 0.4844], ["Si", 0.3333, 0.8333, 0.4844], ["Si", 0.1667, 1.0, 0.4844], ["Si", 0.3333, 0.3333, 0.4844], ["Si", 0.5, 0.6667, 0.4844], ["Si", 0.5, 0.1667, 0.4844], ["Si", 0.6667, 0.5, 0.4844], ["Si", 0.8333, 0.8333, 0.4844], ["Si", 0.6667, 1.0, 0.4844], ["Si", 0.8333, 0.3333, 0.4844], ["Si", 0.0, 0.6667, 0.4844], ["Si", 0.0, 0.1667, 0.4844], ["C", 0.1667, 0.6667, 0.4707], ["C", 0.3333, 0.0, 0.4707], ["C", 0.1667, 0.1667, 0.4707], ["C", 0.3333, 0.5, 0.4707], ["C", 0.5, 0.8333, 0.4707], ["C", 0.5, 0.3333, 0.4707], ["C", 0.6667, 0.6667, 0.4707], ["C", 0.8333, 0.0, 0.4707], ["C", 0.6667, 0.1667, 0.4707], ["C", 0.8333, 0.5, 0.4707], ["C", 0.0, 0.8333, 0.4707], ["C", 0.0, 0.3333, 0.4707], ["Si", 0.1667, 0.6667, 0.4299], ["Si", 0.3333, 0.0, 0.4299], ["Si", 0.1667, 0.1667, 0.4299], ["Si", 0.3333, 0.5, 0.4299], ["Si", 0.5, 0.8333, 0.4299], ["Si", 0.5, 0.3333, 0.4299], ["Si", 0.6667, 0.6667, 0.4299], ["Si", 0.8333, 0.0, 0.4299], ["Si", 0.6667, 0.1667, 0.4299], ["Si", 0.8333, 0.5, 0.4299], ["Si", 0.0, 0.8333, 0.4299], ["Si", 0.0, 0.3333, 0.4299], ["C", 1.0, 0.5, 0.4164], ["C", 0.1667, 0.8333, 0.4164], ["C", 0.0, 0.0, 0.4164], ["C", 0.1667, 0.3333, 0.4164], ["C", 0.3333, 0.6667, 0.4164], ["C", 0.3333, 0.1667, 0.4164], ["C", 0.5, 0.5, 0.4164], ["C", 0.6667, 0.8333, 0.4164], ["C", 0.5, 1.0, 0.4164], ["C", 0.6667, 0.3333, 0.4164], ["C", 0.8333, 0.6667, 0.4164], ["C", 0.8333, 0.1667, 0.4164], ["Si", 1.0, 0.5, 0.3754], ["Si", 0.1667, 0.8333, 0.3754], ["Si", 0.0, 0.0, 0.3754], ["Si", 0.1667, 0.3333, 0.3754], ["Si", 0.3333, 0.6667, 0.3754], ["Si", 0.3333, 0.1667, 0.3754], ["Si", 0.5, 0.5, 0.3754], ["Si", 0.6667, 0.8333, 0.3754], ["Si", 0.5, 1.0, 0.3754], ["Si", 0.6667, 0.3333, 0.3754], ["Si", 0.8333, 0.6667, 0.3754], ["Si", 0.8333, 0.1667, 0.3754], ["C", 0.1667, 0.6667, 0.3617], ["C", 0.3333, 0.0, 0.3617], ["C", 0.1667, 0.1667, 0.3617], ["C", 0.3333, 0.5, 0.3617], ["C", 0.5, 0.8333, 0.3617], ["C", 0.5, 0.3333, 0.3617], ["C", 0.6667, 0.6667, 0.3617], ["C", 0.8333, 0.0, 0.3617], ["C", 0.6667, 0.1667, 0.3617], ["C", 0.8333, 0.5, 0.3617], ["C", 0.0, 0.8333, 0.3617], ["C", 0.0, 0.3333, 0.3617], ["H", 0.1667, 0.6667, 0.3385], ["H", 0.3333, 0.0, 0.3385], ["H", 0.1667, 0.1667, 0.3385], ["H", 0.3333, 0.5, 0.3385], ["H", 0.5, 0.8333, 0.3385], ["H", 0.5, 0.3333, 0.3385], ["H", 0.6667, 0.6667, 0.3385], ["H", 0.8333, 0.0, 0.3385], ["H", 0.6667, 0.1667, 0.3385], ["H", 0.8333, 0.5, 0.3385], ["H", 0.0, 0.8333, 0.3385], ["H", 0.0, 0.3333, 0.3385], ["Si", 0.0028, 0.5042, 0.9997], ["Si", 0.1645, 0.8367, 0.9998], ["Si", 0.9995, 0.0046, 0.9993], ["Si", 0.161, 0.3328, 0.0002], ["Si", 0.3342, 0.6723, 0.9989], ["Si", 0.328, 0.1651, 0.0001], ["Si", 0.5006, 0.5043, 0.9991], ["Si", 0.6695, 0.8399, 0.9993], ["Si", 0.5009, 0.0064, 0.0006], ["Si", 0.6692, 0.3373, 0.9989], ["Si", 0.8335, 0.6682, 0.9982], ["Si", 0.8324, 0.1693, 0.0013], ["C", 0.1686, 0.6715, 0.0132], ["C", 0.3321, 0.0014, 0.0141], ["C", 0.1647, 0.168, 0.0139], ["C", 0.3324, 0.5034, 0.0124], ["C", 0.5011, 0.8375, 0.0128], ["C", 0.4995, 0.3351, 0.0121], ["C", 0.6671, 0.6704, 0.0128], ["C", 0.8341, 0.0033, 0.0138], ["C", 0.6664, 0.1711, 0.0138], ["C", 0.8338, 0.5028, 0.013], ["C", 0.9986, 0.8365, 0.0126], ["C", 0.998, 0.336, 0.0144], ["Si", 0.1672, 0.6676, 0.0543], ["Si", 0.3329, 1.0, 0.0547], ["Si", 0.1661, 0.1665, 0.0546], ["Si", 0.3333, 0.501, 0.054], ["Si", 0.5, 0.8337, 0.0542], ["Si", 0.5002, 0.3338, 0.0539], ["Si", 0.6668, 0.6673, 0.054], ["Si", 0.8337, 0.0003, 0.0546], ["Si", 0.6666, 0.1677, 0.0547], ["Si", 0.8332, 0.5004, 0.0541], ["Si", 0.9997, 0.8338, 0.054], ["Si", 0.9996, 0.3338, 0.0547], ["C", 0.1667, 0.5, 0.068], ["C", 0.3333, 0.8333, 0.068], ["C", 0.1667, 1.0, 0.068], ["C", 0.3333, 0.3333, 0.068], ["C", 0.5, 0.6667, 0.068], ["C", 0.5, 0.1667, 0.068], ["C", 0.6667, 0.5, 0.068], ["C", 0.8333, 0.8333, 0.068], ["C", 0.6667, 1.0, 0.068], ["C", 0.8333, 0.3333, 0.068], ["C", 0.0, 0.6667, 0.068], ["C", 0.0, 0.1667, 0.068], ["Si", 0.1667, 0.5, 0.1091], ["Si", 0.3333, 0.8333, 0.1091], ["Si", 0.1667, 1.0, 0.1091], ["Si", 0.3333, 0.3333, 0.1091], ["Si", 0.5, 0.6667, 0.1091], ["Si", 0.5, 0.1667, 0.1091], ["Si", 0.6667, 0.5, 0.1091], ["Si", 0.8333, 0.8333, 0.1091], ["Si", 0.6667, 1.0, 0.1091], ["Si", 0.8333, 0.3333, 0.1091], ["Si", 0.0, 0.6667, 0.1091], ["Si", 0.0, 0.1667, 0.1091], ["C", 0.1667, 0.6667, 0.1227], ["C", 0.3333, 0.0, 0.1227], ["C", 0.1667, 0.1667, 0.1227], ["C", 0.3333, 0.5, 0.1227], ["C", 0.5, 0.8333, 0.1227], ["C", 0.5, 0.3333, 0.1227], ["C", 0.6667, 0.6667, 0.1227], ["C", 0.8333, 0.0, 0.1227], ["C", 0.6667, 0.1667, 0.1227], ["C", 0.8333, 0.5, 0.1227], ["C", 0.0, 0.8333, 0.1227], ["C", 0.0, 0.3333, 0.1227], ["Si", 0.1667, 0.6667, 0.1636], ["Si", 0.3333, 0.0, 0.1636], ["Si", 0.1667, 0.1667, 0.1636], ["Si", 0.3333, 0.5, 0.1636], ["Si", 0.5, 0.8333, 0.1636], ["Si", 0.5, 0.3333, 0.1636], ["Si", 0.6667, 0.6667, 0.1636], ["Si", 0.8333, 0.0, 0.1636], ["Si", 0.6667, 0.1667, 0.1636], ["Si", 0.8333, 0.5, 0.1636], ["Si", 0.0, 0.8333, 0.1636], ["Si", 0.0, 0.3333, 0.1636], ["C", 1.0, 0.5, 0.1771], ["C", 0.1667, 0.8333, 0.1771], ["C", 0.0, 0.0, 0.1771], ["C", 0.1667, 0.3333, 0.1771], ["C", 0.3333, 0.6667, 0.1771], ["C", 0.3333, 0.1667, 0.1771], ["C", 0.5, 0.5, 0.1771], ["C", 0.6667, 0.8333, 0.1771], ["C", 0.5, 1.0, 0.1771], ["C", 0.6667, 0.3333, 0.1771], ["C", 0.8333, 0.6667, 0.1771], ["C", 0.8333, 0.1667, 0.1771], ["Si", 1.0, 0.5, 0.2181], ["Si", 0.1667, 0.8333, 0.2181], ["Si", 0.0, 0.0, 0.2181], ["Si", 0.1667, 0.3333, 0.2181], ["Si", 0.3333, 0.6667, 0.2181], ["Si", 0.3333, 0.1667, 0.2181], ["Si", 0.5, 0.5, 0.2181], ["Si", 0.6667, 0.8333, 0.2181], ["Si", 0.5, 1.0, 0.2181], ["Si", 0.6667, 0.3333, 0.2181], ["Si", 0.8333, 0.6667, 0.2181], ["Si", 0.8333, 0.1667, 0.2181], ["C", 0.1667, 0.6667, 0.2318], ["C", 0.3333, 0.0, 0.2318], ["C", 0.1667, 0.1667, 0.2318], ["C", 0.3333, 0.5, 0.2318], ["C", 0.5, 0.8333, 0.2318], ["C", 0.5, 0.3333, 0.2318], ["C", 0.6667, 0.6667, 0.2318], ["C", 0.8333, 0.0, 0.2318], ["C", 0.6667, 0.1667, 0.2318], ["C", 0.8333, 0.5, 0.2318], ["C", 0.0, 0.8333, 0.2318], ["C", 0.0, 0.3333, 0.2318], ["H", 0.1667, 0.6667, 0.2549], ["H", 0.3333, 0.0, 0.2549], ["H", 0.1667, 0.1667, 0.2549], ["H", 0.3333, 0.5, 0.2549], ["H", 0.5, 0.8333, 0.2549], ["H", 0.5, 0.3333, 0.2549], ["H", 0.6667, 0.6667, 0.2549], ["H", 0.8333, 0.0, 0.2549], ["H", 0.6667, 0.1667, 0.2549], ["H", 0.8333, 0.5, 0.2549], ["H", 0.0, 0.8333, 0.2549], ["H", 0.0, 0.3333, 0.2549], ["O", 0.1442, 0.7859, 0.7545], ["Dy", 0.8661, 0.3531, 0.9362], ["O", 0.1504, 0.2687, 0.8526], ["O", 0.9364, 0.8331, 0.69], ["O", 0.516, 0.8556, 0.8783], ["Ga", 0.0703, 0.0009, 0.7076], ["O", 0.6043, 0.7532, 0.7977], ["O", 0.1696, 0.844, 0.9639], ["O", 0.6571, 0.8238, 0.6295], ["Dy", 0.1042, 0.0489, 0.839], ["O", 0.7978, 0.1858, 0.8554], ["O", 0.3112, 0.6569, 0.6293], ["Ga", 0.1731, 0.9568, 0.7724], ["O", 0.4906, 0.5058, 0.6287], ["Dy", 0.38, 0.3435, 0.8725], ["O", 0.5397, 0.2347, 0.8871], ["O", 0.6234, 0.2231, 0.8092], ["Dy", 0.7172, 0.3342, 0.8559], ["Dy", 0.3075, 0.4555, 0.9361], ["O", 0.2917, 0.2833, 0.7355], ["O", 0.1759, 0.6688, 0.6811], ["O", 0.6931, 0.1561, 0.7463], ["Dy", 0.7256, 0.6527, 0.7127], ["O", 0.9384, 0.4788, 0.7392], ["Dy", 0.8184, 0.9526, 0.6642], ["O", 0.0701, 0.8731, 0.8058], ["O", 0.5124, 0.4519, 0.6991], ["Dy", 0.144, 0.0062, 0.9268], ["O", 0.6409, 0.7728, 0.6896], ["Ga", 0.1346, 0.1984, 0.7595], ["O", 0.735, 0.075, 0.6935], ["O", 0.3018, 0.2497, 0.9147], ["Dy", 0.4635, 0.2202, 0.7223], ["O", 0.8613, 0.9079, 0.8398], ["Dy", 0.0262, 0.3612, 0.875], ["O", 0.5029, 0.5133, 0.9634], ["O", 0.1476, 0.3251, 0.9656], ["Dy", 0.8218, 0.74, 0.805], ["O", 0.6398, 0.5169, 0.8292], ["O", 0.9102, 0.1846, 0.9116], ["O", 0.1705, 0.8476, 0.631], ["Dy", 0.7551, 0.2379, 0.6587], ["O", 0.8316, 0.1403, 0.6291], ["Dy", 0.6877, 0.693, 0.9353], ["O", 0.3479, 0.892, 0.8259], ["Ga", 0.3479, 0.4443, 0.7134], ["O", 0.3712, 0.0762, 0.7693], ["Ga", 0.952, 0.6408, 0.7556], ["Ga", 0.411, 0.6587, 0.882], ["Dy", 0.4846, 0.1995, 0.9346], ["O", 0.3398, 0.965, 0.9176], ["O", 0.8706, 0.4297, 0.8916], ["O", 0.9966, 0.0113, 0.9631], ["Ga", 0.521, 0.5923, 0.8217], ["O", 0.5981, 0.3687, 0.7573], ["O", 0.8289, 0.7145, 0.7554], ["Dy", 0.9848, 0.6828, 0.6605], ["O", 0.3137, 0.1486, 0.965], ["O", 0.4953, 0.012, 0.9649], ["Dy", 0.1811, 0.2122, 0.6573], ["O", 0.0074, 0.0171, 0.6317], ["O", 0.6734, 0.3297, 0.9626], ["O", 0.6823, 0.3326, 0.6259], ["O", 0.8298, 0.6652, 0.9632], ["O", 0.3388, 0.6861, 0.9621], ["Dy", 0.7731, 0.3501, 0.7743], ["Dy", 0.9233, 0.2666, 0.72], ["O", 0.7902, 0.5345, 0.6844], ["Ga", 0.1325, 0.4966, 0.6565], ["O", 0.5059, 0.5729, 0.9026], ["O", 0.1539, 0.3554, 0.6284], ["O", 0.379, 0.6021, 0.7334], ["O", 0.8248, 0.1633, 0.9657], ["O", 0.0632, 0.4836, 0.8339], ["Dy", 0.3618, 0.0016, 0.6606], ["O", 0.2496, 0.0843, 0.6904], ["Dy", 0.4464, 0.2886, 0.7963], ["O", 0.8311, 0.902, 0.9127], ["Dy", 0.1785, 0.3987, 0.8089], ["O", 0.0663, 0.0075, 0.7477], ["O", 0.5534, 0.2188, 0.6794], ["Dy", 0.5064, 0.9978, 0.7926], ["O", 0.3664, 0.1855, 0.8406], ["Ga", 0.4417, 0.667, 0.7713], ["O", 0.381, 0.5484, 0.848], ["O", 0.2717, 0.4528, 0.6779], ["Dy", 0.7622, 0.9831, 0.8733], ["Dy", 0.3762, 0.0044, 0.8689], ["O", 0.5177, 0.0132, 0.63], ["O", 0.8136, 0.6498, 0.6293], ["Dy", 0.604, 0.4263, 0.6566], ["Ga", 0.5945, 0.9925, 0.7224], ["O", 0.0141, 0.1304, 0.6942], ["O", 0.6846, 0.8563, 0.9637], ["O", 0.2304, 0.5325, 0.8988], ["O", 0.1598, 0.9744, 0.8787], ["Ga", 0.8596, 0.0411, 0.9416], ["O", 0.0102, 0.506, 0.9648], ["O", 0.3421, 0.1787, 0.6312], ["O", 0.4179, 0.9462, 0.7059], ["O", 0.2644, 0.6274, 0.7873], ["Dy", 0.4743, 0.6611, 0.657], ["Dy", 0.2689, 0.7298, 0.7242], ["O", 0.9083, 0.5783, 0.7951], ["O", 0.1941, 0.1858, 0.7961], ["O", 0.9997, 0.5122, 0.6297], ["O", 0.4978, 0.861, 0.754], ["Ga", 0.3347, 0.8506, 0.9483], ["Dy", 0.1408, 0.6923, 0.8131], ["O", 0.0334, 0.2909, 0.7642], ["O", 0.9686, 0.3668, 0.6789], ["O", 0.405, 0.4773, 0.7905]]}, "structure_after_r2scan": {"lattice_angstrom": [[9.228, 5.328, 0.0], [-9.228, 5.328, 0.0], [0.0, 0.0, 46.177]], "sites_fractional": [["Si", 0.9968, 0.4976, 0.5931], ["Si", 0.1675, 0.8351, 0.5947], ["Si", 0.9988, 0.9996, 0.5951], ["Si", 0.1656, 0.3364, 0.593], ["Si", 0.3285, 0.6634, 0.5927], ["Si", 0.3363, 0.1679, 0.5951], ["Si", 0.5008, 0.5011, 0.5923], ["Si", 0.662, 0.829, 0.5932], ["Si", 0.5024, 0.9992, 0.5939], ["Si", 0.6684, 0.332, 0.5921], ["Si", 0.8323, 0.6682, 0.5936], ["Si", 0.8307, 0.1609, 0.5945], ["C", 0.1635, 0.6662, 0.5802], ["C", 0.3345, 0.0011, 0.581], ["C", 0.1674, 0.1675, 0.5817], ["C", 0.3327, 0.4994, 0.5792], ["C", 0.4969, 0.8306, 0.5798], ["C", 0.5001, 0.3328, 0.5802], ["C", 0.6663, 0.6664, 0.5793], ["C", 0.8317, 0.9965, 0.5806], ["C", 0.6678, 0.1649, 0.5796], ["C", 0.8334, 0.501, 0.5797], ["C", 0.0013, 0.8354, 0.5807], ["C", 0.9968, 0.3308, 0.5802], ["Si", 0.1658, 0.6668, 0.5391], ["Si", 0.3334, 0.0003, 0.5396], ["Si", 0.1669, 0.1665, 0.5397], ["Si", 0.3333, 0.4999, 0.5387], ["Si", 0.4993, 0.8327, 0.539], ["Si", 0.4996, 0.3328, 0.539], ["Si", 0.6668, 0.6668, 0.5388], ["Si", 0.833, 0.9991, 0.5394], ["Si", 0.6671, 0.1661, 0.539], ["Si", 0.8337, 0.5004, 0.5389], ["Si", 0.0004, 0.834, 0.5395], ["Si", 0.9989, 0.3326, 0.5391], ["C", 0.1667, 0.5, 0.5254], ["C", 0.3333, 0.8333, 0.5254], ["C", 0.1667, 1.0, 0.5254], ["C", 0.3333, 0.3333, 0.5254], ["C", 0.5, 0.6667, 0.5254], ["C", 0.5, 0.1667, 0.5254], ["C", 0.6667, 0.5, 0.5254], ["C", 0.8333, 0.8333, 0.5254], ["C", 0.6667, 1.0, 0.5254], ["C", 0.8333, 0.3333, 0.5254], ["C", 0.0, 0.6667, 0.5254], ["C", 0.0, 0.1667, 0.5254], ["Si", 0.1667, 0.5, 0.4844], ["Si", 0.3333, 0.8333, 0.4844], ["Si", 0.1667, 1.0, 0.4844], ["Si", 0.3333, 0.3333, 0.4844], ["Si", 0.5, 0.6667, 0.4844], ["Si", 0.5, 0.1667, 0.4844], ["Si", 0.6667, 0.5, 0.4844], ["Si", 0.8333, 0.8333, 0.4844], ["Si", 0.6667, 1.0, 0.4844], ["Si", 0.8333, 0.3333, 0.4844], ["Si", 0.0, 0.6667, 0.4844], ["Si", 0.0, 0.1667, 0.4844], ["C", 0.1667, 0.6667, 0.4707], ["C", 0.3333, 0.0, 0.4707], ["C", 0.1667, 0.1667, 0.4707], ["C", 0.3333, 0.5, 0.4707], ["C", 0.5, 0.8333, 0.4707], ["C", 0.5, 0.3333, 0.4707], ["C", 0.6667, 0.6667, 0.4707], ["C", 0.8333, 0.0, 0.4707], ["C", 0.6667, 0.1667, 0.4707], ["C", 0.8333, 0.5, 0.4707], ["C", 0.0, 0.8333, 0.4707], ["C", 0.0, 0.3333, 0.4707], ["Si", 0.1667, 0.6667, 0.4299], ["Si", 0.3333, 0.0, 0.4299], ["Si", 0.1667, 0.1667, 0.4299], ["Si", 0.3333, 0.5, 0.4299], ["Si", 0.5, 0.8333, 0.4299], ["Si", 0.5, 0.3333, 0.4299], ["Si", 0.6667, 0.6667, 0.4299], ["Si", 0.8333, 0.0, 0.4299], ["Si", 0.6667, 0.1667, 0.4299], ["Si", 0.8333, 0.5, 0.4299], ["Si", 0.0, 0.8333, 0.4299], ["Si", 0.0, 0.3333, 0.4299], ["C", 1.0, 0.5, 0.4164], ["C", 0.1667, 0.8333, 0.4164], ["C", 0.0, 0.0, 0.4164], ["C", 0.1667, 0.3333, 0.4164], ["C", 0.3333, 0.6667, 0.4164], ["C", 0.3333, 0.1667, 0.4164], ["C", 0.5, 0.5, 0.4164], ["C", 0.6667, 0.8333, 0.4164], ["C", 0.5, 1.0, 0.4164], ["C", 0.6667, 0.3333, 0.4164], ["C", 0.8333, 0.6667, 0.4164], ["C", 0.8333, 0.1667, 0.4164], ["Si", 1.0, 0.5, 0.3754], ["Si", 0.1667, 0.8333, 0.3754], ["Si", 0.0, 0.0, 0.3754], ["Si", 0.1667, 0.3333, 0.3754], ["Si", 0.3333, 0.6667, 0.3754], ["Si", 0.3333, 0.1667, 0.3754], ["Si", 0.5, 0.5, 0.3754], ["Si", 0.6667, 0.8333, 0.3754], ["Si", 0.5, 1.0, 0.3754], ["Si", 0.6667, 0.3333, 0.3754], ["Si", 0.8333, 0.6667, 0.3754], ["Si", 0.8333, 0.1667, 0.3754], ["C", 0.1667, 0.6667, 0.3617], ["C", 0.3333, 0.0, 0.3617], ["C", 0.1667, 0.1667, 0.3617], ["C", 0.3333, 0.5, 0.3617], ["C", 0.5, 0.8333, 0.3617], ["C", 0.5, 0.3333, 0.3617], ["C", 0.6667, 0.6667, 0.3617], ["C", 0.8333, 0.0, 0.3617], ["C", 0.6667, 0.1667, 0.3617], ["C", 0.8333, 0.5, 0.3617], ["C", 0.0, 0.8333, 0.3617], ["C", 0.0, 0.3333, 0.3617], ["H", 0.1667, 0.6667, 0.3385], ["H", 0.3333, 0.0, 0.3385], ["H", 0.1667, 0.1667, 0.3385], ["H", 0.3333, 0.5, 0.3385], ["H", 0.5, 0.8333, 0.3385], ["H", 0.5, 0.3333, 0.3385], ["H", 0.6667, 0.6667, 0.3385], ["H", 0.8333, 0.0, 0.3385], ["H", 0.6667, 0.1667, 0.3385], ["H", 0.8333, 0.5, 0.3385], ["H", 0.0, 0.8333, 0.3385], ["H", 0.0, 0.3333, 0.3385], ["Si", 0.0011, 0.502, 0.9995], ["Si", 0.1646, 0.8343, 0.0], ["Si", 0.0033, 0.0019, 0.9997], ["Si", 0.159, 0.3319, 0.0006], ["Si", 0.3335, 0.6661, 0.9994], ["Si", 0.3338, 0.1708, 0.0006], ["Si", 0.5005, 0.5021, 0.0001], ["Si", 0.6705, 0.8367, 0.9991], ["Si", 0.4997, 0.0009, 0.0008], ["Si", 0.6681, 0.3322, 0.9983], ["Si", 0.8328, 0.6651, 0.9983], ["Si", 0.8322, 0.1642, 0.0015], ["C", 0.1681, 0.6688, 0.0131], ["C", 0.3324, 0.0016, 0.0135], ["C", 0.1665, 0.1678, 0.0138], ["C", 0.3316, 0.4994, 0.0131], ["C", 0.5017, 0.8339, 0.0128], ["C", 0.5033, 0.3358, 0.013], ["C", 0.6676, 0.6688, 0.0128], ["C", 0.8357, 0.9997, 0.0138], ["C", 0.6658, 0.1666, 0.0135], ["C", 0.8324, 0.4996, 0.0126], ["C", 0.9987, 0.833, 0.0127], ["C", 0.9961, 0.3338, 0.0144], ["Si", 0.1669, 0.6669, 0.0542], ["Si", 0.3329, 0.0002, 0.0545], ["Si", 0.1664, 0.1665, 0.0545], ["Si", 0.3329, 0.5, 0.0543], ["Si", 0.5004, 0.8331, 0.0542], ["Si", 0.5012, 0.334, 0.0542], ["Si", 0.667, 0.6672, 0.0541], ["Si", 0.8339, 0.9995, 0.0546], ["Si", 0.6664, 0.1671, 0.0545], ["Si", 0.8326, 0.4995, 0.0539], ["Si", 0.9996, 0.833, 0.0541], ["Si", 0.9991, 0.3335, 0.0548], ["C", 0.1667, 0.5, 0.068], ["C", 0.3333, 0.8333, 0.068], ["C", 0.1667, 1.0, 0.068], ["C", 0.3333, 0.3333, 0.068], ["C", 0.5, 0.6667, 0.068], ["C", 0.5, 0.1667, 0.068], ["C", 0.6667, 0.5, 0.068], ["C", 0.8333, 0.8333, 0.068], ["C", 0.6667, 1.0, 0.068], ["C", 0.8333, 0.3333, 0.068], ["C", 0.0, 0.6667, 0.068], ["C", 0.0, 0.1667, 0.068], ["Si", 0.1667, 0.5, 0.1091], ["Si", 0.3333, 0.8333, 0.1091], ["Si", 0.1667, 1.0, 0.1091], ["Si", 0.3333, 0.3333, 0.1091], ["Si", 0.5, 0.6667, 0.1091], ["Si", 0.5, 0.1667, 0.1091], ["Si", 0.6667, 0.5, 0.1091], ["Si", 0.8333, 0.8333, 0.1091], ["Si", 0.6667, 1.0, 0.1091], ["Si", 0.8333, 0.3333, 0.1091], ["Si", 0.0, 0.6667, 0.1091], ["Si", 0.0, 0.1667, 0.1091], ["C", 0.1667, 0.6667, 0.1227], ["C", 0.3333, 0.0, 0.1227], ["C", 0.1667, 0.1667, 0.1227], ["C", 0.3333, 0.5, 0.1227], ["C", 0.5, 0.8333, 0.1227], ["C", 0.5, 0.3333, 0.1227], ["C", 0.6667, 0.6667, 0.1227], ["C", 0.8333, 0.0, 0.1227], ["C", 0.6667, 0.1667, 0.1227], ["C", 0.8333, 0.5, 0.1227], ["C", 0.0, 0.8333, 0.1227], ["C", 0.0, 0.3333, 0.1227], ["Si", 0.1667, 0.6667, 0.1636], ["Si", 0.3333, 0.0, 0.1636], ["Si", 0.1667, 0.1667, 0.1636], ["Si", 0.3333, 0.5, 0.1636], ["Si", 0.5, 0.8333, 0.1636], ["Si", 0.5, 0.3333, 0.1636], ["Si", 0.6667, 0.6667, 0.1636], ["Si", 0.8333, 0.0, 0.1636], ["Si", 0.6667, 0.1667, 0.1636], ["Si", 0.8333, 0.5, 0.1636], ["Si", 0.0, 0.8333, 0.1636], ["Si", 0.0, 0.3333, 0.1636], ["C", 1.0, 0.5, 0.1771], ["C", 0.1667, 0.8333, 0.1771], ["C", 0.0, 0.0, 0.1771], ["C", 0.1667, 0.3333, 0.1771], ["C", 0.3333, 0.6667, 0.1771], ["C", 0.3333, 0.1667, 0.1771], ["C", 0.5, 0.5, 0.1771], ["C", 0.6667, 0.8333, 0.1771], ["C", 0.5, 1.0, 0.1771], ["C", 0.6667, 0.3333, 0.1771], ["C", 0.8333, 0.6667, 0.1771], ["C", 0.8333, 0.1667, 0.1771], ["Si", 1.0, 0.5, 0.2181], ["Si", 0.1667, 0.8333, 0.2181], ["Si", 0.0, 0.0, 0.2181], ["Si", 0.1667, 0.3333, 0.2181], ["Si", 0.3333, 0.6667, 0.2181], ["Si", 0.3333, 0.1667, 0.2181], ["Si", 0.5, 0.5, 0.2181], ["Si", 0.6667, 0.8333, 0.2181], ["Si", 0.5, 1.0, 0.2181], ["Si", 0.6667, 0.3333, 0.2181], ["Si", 0.8333, 0.6667, 0.2181], ["Si", 0.8333, 0.1667, 0.2181], ["C", 0.1667, 0.6667, 0.2318], ["C", 0.3333, 0.0, 0.2318], ["C", 0.1667, 0.1667, 0.2318], ["C", 0.3333, 0.5, 0.2318], ["C", 0.5, 0.8333, 0.2318], ["C", 0.5, 0.3333, 0.2318], ["C", 0.6667, 0.6667, 0.2318], ["C", 0.8333, 0.0, 0.2318], ["C", 0.6667, 0.1667, 0.2318], ["C", 0.8333, 0.5, 0.2318], ["C", 0.0, 0.8333, 0.2318], ["C", 0.0, 0.3333, 0.2318], ["H", 0.1667, 0.6667, 0.2549], ["H", 0.3333, 0.0, 0.2549], ["H", 0.1667, 0.1667, 0.2549], ["H", 0.3333, 0.5, 0.2549], ["H", 0.5, 0.8333, 0.2549], ["H", 0.5, 0.3333, 0.2549], ["H", 0.6667, 0.6667, 0.2549], ["H", 0.8333, 0.0, 0.2549], ["H", 0.6667, 0.1667, 0.2549], ["H", 0.8333, 0.5, 0.2549], ["H", 0.0, 0.8333, 0.2549], ["H", 0.0, 0.3333, 0.2549], ["O", 0.1345, 0.7279, 0.7526], ["Dy", 0.8679, 0.3339, 0.9377], ["O", 0.1351, 0.2107, 0.852], ["O", 0.9652, 0.7846, 0.6941], ["O", 0.5467, 0.777, 0.8857], ["Ga", 0.0759, 0.9662, 0.7073], ["O", 0.601, 0.7001, 0.7966], ["O", 0.17, 0.8398, 0.9638], ["O", 0.6486, 0.8174, 0.6288], ["Dy", 0.0922, 0.9936, 0.8371], ["O", 0.7933, 0.1341, 0.8569], ["O", 0.3136, 0.646, 0.6282], ["Ga", 0.1645, 0.8976, 0.771], ["O", 0.5034, 0.5063, 0.628], ["Dy", 0.3623, 0.2859, 0.8727], ["O", 0.5309, 0.1898, 0.8868], ["O", 0.6136, 0.1614, 0.8118], ["Dy", 0.7135, 0.2828, 0.8573], ["Dy", 0.3072, 0.3632, 0.9383], ["O", 0.2957, 0.2402, 0.7369], ["O", 0.2068, 0.6462, 0.679], ["O", 0.7138, 0.0957, 0.7509], ["Dy", 0.7438, 0.6276, 0.7099], ["O", 0.9129, 0.4149, 0.738], ["Dy", 0.8077, 0.9568, 0.6611], ["O", 0.0644, 0.8185, 0.8048], ["O", 0.5402, 0.4143, 0.7079], ["Dy", 0.1043, 0.9359, 0.9235], ["O", 0.6554, 0.7561, 0.6886], ["Ga", 0.1367, 0.1541, 0.7604], ["O", 0.7369, 0.0707, 0.6933], ["O", 0.2704, 0.1661, 0.9121], ["Dy", 0.4628, 0.1756, 0.7233], ["O", 0.8532, 0.853, 0.8388], ["Dy", 0.0209, 0.3078, 0.8766], ["O", 0.5001, 0.5079, 0.9645], ["O", 0.1405, 0.3264, 0.9659], ["Dy", 0.8149, 0.6826, 0.8036], ["O", 0.6406, 0.4654, 0.8264], ["O", 0.8989, 0.1404, 0.9123], ["O", 0.1712, 0.8381, 0.6305], ["Dy", 0.7772, 0.2701, 0.6617], ["O", 0.8259, 0.1462, 0.6301], ["Dy", 0.6762, 0.6678, 0.935], ["O", 0.3482, 0.839, 0.8288], ["Ga", 0.3676, 0.4064, 0.7152], ["O", 0.3626, 0.0152, 0.7712], ["Ga", 0.9427, 0.5807, 0.7551], ["Ga", 0.4194, 0.5852, 0.8851], ["Dy", 0.4747, 0.1552, 0.9343], ["O", 0.3312, 0.921, 0.9163], ["O", 0.8724, 0.3882, 0.8914], ["O", 0.0067, 0.005, 0.9635], ["Ga", 0.5183, 0.5389, 0.8208], ["O", 0.5966, 0.2945, 0.7606], ["O", 0.8211, 0.6568, 0.7547], ["Dy", 0.9842, 0.6657, 0.6573], ["O", 0.3374, 0.1837, 0.9651], ["O", 0.4881, 0.9964, 0.9648], ["Dy", 0.1709, 0.1897, 0.6583], ["O", 0.9995, 0.0104, 0.6312], ["O", 0.6683, 0.3132, 0.9618], ["O", 0.6738, 0.33, 0.6273], ["O", 0.8279, 0.6619, 0.963], ["O", 0.3377, 0.6738, 0.9633], ["Dy", 0.7755, 0.2879, 0.7777], ["Dy", 0.9326, 0.2304, 0.7208], ["O", 0.7827, 0.4903, 0.6779], ["Ga", 0.139, 0.4833, 0.6531], ["O", 0.5096, 0.4899, 0.9038], ["O", 0.1627, 0.3475, 0.6288], ["O", 0.3615, 0.5507, 0.734], ["O", 0.8249, 0.1492, 0.966], ["O", 0.0604, 0.4333, 0.8353], ["Dy", 0.3641, 0.9759, 0.661], ["O", 0.2536, 0.0653, 0.6895], ["Dy", 0.4436, 0.2334, 0.7971], ["O", 0.8607, 0.8707, 0.9137], ["Dy", 0.1768, 0.3497, 0.8099], ["O", 0.0685, 0.965, 0.7475], ["O", 0.549, 0.1876, 0.6793], ["Dy", 0.5002, 0.9404, 0.7938], ["O", 0.3523, 0.1302, 0.8409], ["Ga", 0.4364, 0.618, 0.7711], ["O", 0.3829, 0.4918, 0.8484], ["O", 0.3277, 0.4158, 0.6767], ["Dy", 0.7713, 0.9341, 0.8746], ["Dy", 0.36, 0.9622, 0.8685], ["O", 0.5104, 0.9978, 0.6288], ["O", 0.8345, 0.6732, 0.6285], ["Dy", 0.5515, 0.375, 0.6589], ["Ga", 0.6036, 0.9606, 0.7231], ["O", 0.0033, 0.0826, 0.6948], ["O", 0.6889, 0.8478, 0.9628], ["O", 0.2383, 0.448, 0.8995], ["O", 0.1374, 0.9046, 0.8758], ["Ga", 0.8579, 0.0148, 0.9436], ["O", 0.0023, 0.5024, 0.9645], ["O", 0.3434, 0.1742, 0.6317], ["O", 0.4264, 0.9265, 0.7076], ["O", 0.2689, 0.5858, 0.7902], ["Dy", 0.4753, 0.65, 0.6566], ["Dy", 0.2811, 0.7024, 0.7233], ["O", 0.9096, 0.5242, 0.7946], ["O", 0.1911, 0.1378, 0.7967], ["O", 0.9936, 0.4918, 0.6297], ["O", 0.4934, 0.8133, 0.7529], ["Ga", 0.3282, 0.8258, 0.9492], ["Dy", 0.1381, 0.6417, 0.8152], ["O", 0.0391, 0.2508, 0.7653], ["O", 0.0048, 0.3429, 0.6792], ["O", 0.3998, 0.4244, 0.7902]]}, "definitions": "The barrier for holes is the channel's valence edge less the insulator's, and that for electrons is the insulator's conduction edge less the channel's. By our own rule, the glass's valence edge passes over one filled level for every 20 anions, which in oxides usually puts it 0.2 to 0.7 eV under the highest, and with nitrogen can put it further. Its conduction edge passes over up to as many empty levels that are spread over fewer than ten atoms.", "run_times": ["r²SCAN and HSE06 on the channel's crystal in our DFT code (8 atoms): 8 s on 16 vCPUs (Intel Xeon).", "melt, quench and vibrations of the glass with PET-MAD, 6 runs (100 atoms): 1,215 to 1,821 s each on 4 vCPUs (AMD EPYC, Intel Xeon).", "r²SCAN relaxation of the glass in our DFT code, 6 runs (100 atoms): 254 to 564 s each on 16 vCPUs (AMD EPYC, Intel Xeon).", "levels of the glass in our DFT code, once with HSE06 and twice with dielectric-dependent PBE0, 6 runs (100 atoms): 234 to 419 s each on 16 vCPUs (AMD EPYC).", "melt and quench of the insulator on the channel with PET-MAD, 10 runs (280 atoms): 932 to 1,899 s each on 16 vCPUs (AMD EPYC).", "r²SCAN relaxation of the stack in our DFT code, 10 runs (376 atoms): 204 to 371 s each on 16 vCPUs (AMD EPYC)."]}